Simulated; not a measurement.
{"formula": "AgMg2GaTe4", "space_group": "I-42m", "property": "core-level binding energy in X-ray photoemission", "of": {"line": "Ag 3d5/2"}, "method": {"name": "HSE06 without the valence electrons' spin–orbit coupling, with a core electron taken out of one atom in a supercell of 64 atoms, and the valence electrons relaxed (ΔSCF)", "program": "dft", "known_error": "In our tests without moments, this calculation in HSE06 put 15 measured lines of elements past Ti too low by 0.4 to 2.8 eV, so only differences between one element's crystals should be set against measurements."}, "notes": ["The hole leaves the supercell charged. The DFT code adds 0.24 eV for its periodic images, with the electrons' permittivity of 6.6 to 6.8 that it gives in r²SCAN.", "Counted from the valence band's top, an energy tells as much of that top as of the atom's charge, and a spectrum that is counted from the Fermi level would lie higher.", "If the valence band's top is mainly of the p states of Te, spin–orbit coupling would raise it, and the energy with it, by tenths of an eV.", "The energies are the calculation's own, with no measured line to set their scale. In the supercell, the DFT code's search for a lower state of the electrons was off. Satellites, vibrations and surfaces are left out.", "The remaining notes are on the crystal's structure and ground state.", "r²SCAN+rVV10 puts Cu's and Ag's filled d levels too high, so such a compound's gap is typically 0.6 to 1.1 eV too narrow, and can close.", "With spin–orbit coupling a gap in r²SCAN+rVV10 is usually too narrow, so it needn't be nearer the real one than the gap without."], "structure": {"cell": {"a": 6.403, "c": 12.398}, "sites": [["Ag", "2a", 0, 0, 0], ["Mg", "4d", 0, 0.5, 0.25], ["Ga", "2b", 0, 0, 0.5], ["Te", "8i", 0.2383, 0.2383, 0.3792]], "relaxed_in": "r²SCAN+rVV10", "starting_structure": "a calculated one from the Alexandria database"}, "values": {"binding_energy_from_the_valence_band_top_eV": 365.23, "counted_from": "the valence band's top"}, "ground_state": {"method": "r²SCAN+rVV10", "program": "dft", "energy_above_hull_meV_per_atom": 15, "magnetic_order": "none"}, "notes_on_the_results": {"notes": ["The same calculation in plain r²SCAN gives 367.74 eV. Part of that difference is the core's own, and alike in all of the element's crystals."]}, "run_times": {"this_property": ["HSE06 single point (8 atoms, 72 k-points): 20 s on 16 vCPUs (AMD EPYC).", "r²SCAN DFPT permittivity and Born charges with their ground state (8 atoms, 75 k-points, 7×7×7 k-mesh for the density and further k-points of its own for the field's response): 52 s on 16 vCPUs (Intel Xeon).", "pydefect, image-charge correction: 2 s on 4 vCPUs (Intel Xeon).", "HSE06 ΔSCF core-level binding energy from a ground state and a spin-polarised core-hole run (64 atoms, 9 k-points): 53 min on 32 vCPUs (AMD EPYC).", "r²SCAN+rVV10 single point (8 atoms, 72 k-points): 12 s on 4 vCPUs (AMD EPYC).", "r²SCAN single point (8 atoms, 72 k-points): 8 s on 4 vCPUs (AMD EPYC).", "r²SCAN ΔSCF core-level binding energy from a ground state and a spin-polarised core-hole run (64 atoms, 9 k-points): 4.7 min on 16 vCPUs (AMD EPYC).", "Together these used 30 vCPU-hours."]}}